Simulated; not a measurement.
{"title": "On fluorinated monoclinic ZrO₂(-111), with 18.0 F per nm², one Zr atom takes 2 tfac in exchange for the surface's halide", "sort": "ligand exchange", "process": "A model of a step in thermal atomic layer etching. Materials and reagents are varied systematically, so this pair needn't be a known or workable etch.", "surface": "fluorinated monoclinic ZrO₂(-111), with 18.0 F per nm². The reacting atom is one of the top Zr atoms, chosen for its bonds to F. As prepared it has 5 F and 3 O as neighbours, of which 1 F is terminal. But the starting surface here is a rebuilt form that a search found, 0.85 eV below the prepared one in r²SCAN+rVV10, in which the Zr atom has already come out onto the surface, 6.4 Å from its site, and has 6 F as neighbours. An O and an F have also traded sites 8 Å from that atom, which gives 0.2 eV of that gain.", "notation": "Each energy is that of its equation's right side less the left, so it's negative where energy is released. What isn't in square brackets is a gas. tfac is trifluoroacetylacetonate.", "series": [{"series": "On fluorides and fluorinated surfaces, a metal atom takes 2 tfac in exchange for the surface's halide", "what_changes": "the surface", "here": "fluorinated monoclinic ZrO₂(-111), with 18.0 F per nm²"}, {"series": "On fluorinated monoclinic ZrO₂(-111), with 18.0 F per nm², one Zr atom takes 2 of an anionic ligand in exchange for the surface's halide", "what_changes": "the ligand", "here": "tfac"}, {"series": "On fluorinated monoclinic ZrO₂(-111), with 18.0 F per nm², one Zr atom takes one tfac after another", "what_changes": "their number", "here": 2}], "method": {"slab": "The slab was cut from the bulk crystal, with 3 trilayers, of which the lowest is held. Some of the top layer's O were each exchanged for two F, at places that were sought with the learned potential PET-MAD and ranked in r²SCAN+rVV10. That layer is an oxyfluoride, with about a quarter of the F below the surface. Its back has the same ending, which is held too. For this record DFT relaxed all but the 48 held atoms of the slab's 132 (Zr₃₆O₄₈F₄₈), in a periodic cell of 11.97 by 12.18 Å at 114° (1.33 nm²) that is 30 Å high.", "dft": "Plane-wave PAW DFT in our DFT code, with a cutoff of 570 eV (around which the plane waves fade out), the Γ point alone, Gaussian smearing of 0.02 eV and a dipole correction. Each gas is one molecule in a box, at the same cutoff. Structures were converged on r²SCAN+rVV10's own forces, to 0.03 eV/Å unless a doubt says otherwise, by our optimiser, in which a learned potential only chooses the next point. Each energy is then a single point with a search for lower electronic states, magnetic ones included. The values in HSE06-D3(BJ), rev-vdW-DF2, RPBE and ωB97M-V are such single points on r²SCAN+rVV10's structures, and not those methods' own minima or saddles. RPBE has no dispersion term, so can put a state that dispersion binds, as it does a large adsorbed molecule, far too high.", "search": "Each changed surface was searched with the potential PET-MAD-S 1.6, learned from r²SCAN without spin, with D3(BJ) added, in 576 to 768 relaxations from random starts, short hot dynamics, ligands placed anew and hops of anions. Only forms in which every ligand is whole and bonded to the reacting atom, and no other metal atom has moved by over 1.6 Å, were counted. Those counts include a deeper search, from new starts and with more moves of anions, for the starting surface, the surface with 1 tfac on its Zr atom and 1 F fewer, the surface with 2 tfac on its Zr atom and 2 F fewer and the surface without its Zr atom and 4 F. The prepared surface stays the start unless DFT puts another form over 0.1 eV lower. For the surface with 1 tfac on its Zr atom and 1 F fewer, DFT also relaxed a form that was found from another start, or on the matching slab of Hf. For the surface with 2 tfac on its Zr atom and 2 F fewer, DFT also relaxed a form that was found from another start, or on the matching slab of Hf. A further search began from a form of the state before that DFT had relaxed. The vacancy was also searched without the limit on moves, which found nothing over 0.1 eV below the given form. More starts were then made from these states' forms and their relatives' (with other ligands, or more or fewer, on this slab or a like one), and most were first relaxed and ranked with a second learned potential. Such a start led DFT to the given form of [the starting surface] and [the surface without its Zr atom and 4 F]. This record's counts and times leave out that ranking, and the starts that weren't kept. Molecules' shapes and spins were searched with the learned potential OrbMol-v2. DFT relaxed the lowest one or few of each, and its own lowest is given. A lower form may exist."}, "known_errors": ["This sort missed our check against the temperatures at which chlorosilanes and TiCl₄ begin to etch fluoride powders, which tests only an order. Over 17 cases, the energy of an atom's whole removal from one flat face in r²SCAN+rVV10 put 28 of 38 like pairs (74%) in the measured order, where the mark was 75% and chance gives 50%. Those cases rest on seven slabs, and no other ligand or sort of surface was tested.", "A search with twice the effort and another seed led DFT to a form of one of the changed surfaces over 0.1 eV lower in 11 of 46 repeated cases (by up to 1.33 eV). Those repeats were made without any deeper search. On halides, slabs with 1.5 to 2.1 times the atoms changed 12 cases' energies by 0.076 eV on average (2.1% of their mean size), and by at most 0.22. VASP, on the same structures and where it found the same total moments, changed 26 cases' energies by 0.035 eV on average (1.3% of their mean size), and by at most 0.18. A finer k-mesh changed 24 cases' energies by 0.007 eV on average (0.2% of their mean size), and by at most 0.08.", "With two or more ligands on the atom, one search alone can miss a far lower form. ", "Molecules and crystals passed our check of the changes between like cases, against measured or tabulated enthalpies, which include the vibrations that these energies lack. r²SCAN+rVV10's mean errors, with their shares of the enthalpies' mean size, were 0.17 eV (5%) for 19 sublimations of halides, 0.10 eV (9%) for 13 gaseous dimers and adducts, 0.31 eV (33%) for 9 gas reactions that each exchange two to four F for Cl (half of it from InF₃ alone) and 0.33 eV (35%) for 4 reactions that form gaseous acetylacetonates. In the first two groups its values mostly lie above the enthalpies. On r²SCAN+rVV10's structures the four shares were 4, 8, 50 and 52% in HSE06-D3(BJ); 11, 10, 39 and 46% in rev-vdW-DF2; 43, 42, 41 and 53% in RPBE; 4, 5, 35 and 24% in ωB97M-V.", "Energies are electronic ones, extrapolated to no smearing, with no zero-point, thermal or entropy terms and no spin–orbit coupling. They hold for this slab and coverage, and the slab's size wasn't varied for this case.", "These are differences between minima. No barrier was calculated, nor any decomposition of the ligands, and each gas is the one written molecule, though some would condense or form larger ones."], "doubts": ["Some of these results are doubtful; see the notes after them."], "values": [{"quantity": "energy to take up the last ligand from its acid", "definition": "[the surface with 1 tfac on its Zr atom and 1 F fewer] + Htfac → [the surface with 2 tfac on its Zr atom and 2 F fewer] + HF", "eV": {"r²SCAN+rVV10": -0.57, "HSE06-D3(BJ)": -0.59, "rev-vdW-DF2": -0.41, "RPBE": 0.42, "ωB97M-V": -0.67}, "agreement": "The 4 methods with dispersion agree on the sign, and span 0.26 eV, or 46% of r²SCAN+rVV10's value. RPBE, without dispersion, has the opposite sign to r²SCAN+rVV10."}, {"quantity": "energy for the atom to leave with its ligands", "definition": "[the surface with 2 tfac on its Zr atom and 2 F fewer] → [the surface without its Zr atom and 4 F] + ZrF₂(tfac)₂", "eV": {"r²SCAN+rVV10": 3.62, "HSE06-D3(BJ)": 3.55, "rev-vdW-DF2": 2.79, "RPBE": -0.01, "ωB97M-V": 3.78}, "agreement": "The 4 methods with dispersion agree on the sign, and span 0.99 eV, or 27% of r²SCAN+rVV10's value."}, {"quantity": "energy for the atom to leave as its plain halide", "definition": "[the starting surface] → [the surface without its Zr atom and 4 F] + ZrF₄", "eV": {"r²SCAN+rVV10": 2.66, "HSE06-D3(BJ)": 2.46, "rev-vdW-DF2": 2.09, "RPBE": 0.89, "ωB97M-V": 2.71}, "agreement": "The 4 methods with dispersion agree on the sign, and span 0.62 eV, or 23% of r²SCAN+rVV10's value. RPBE, without dispersion, has the same sign as r²SCAN+rVV10."}, {"quantity": "energy of the whole removal from this site", "definition": "[the starting surface] + 2 Htfac → [the surface without its Zr atom and 4 F] + ZrF₂(tfac)₂ + 2 HF", "eV": {"r²SCAN+rVV10": 2.24, "HSE06-D3(BJ)": 2.1, "rev-vdW-DF2": 1.89, "RPBE": 1.33, "ωB97M-V": 2.13}, "agreement": "The 4 methods with dispersion agree on the sign, and span 0.35 eV, or 16% of r²SCAN+rVV10's value. RPBE, without dispersion, has the same sign as r²SCAN+rVV10."}], "notes": ["With 1 tfac, 1 of the surface's own O has changed site. That state's energy includes this, on which the methods can differ much.", "With 2 tfac, 1 of the surface's own O has changed site. That state's energy includes this, on which the methods can differ much."], "states": {"about": "All of these are r²SCAN+rVV10's, unless a key names another method. An atom's number is its place in the cell, and a bonded neighbour is any atom within about 1.3 times the sum of the covalent radii. A slab's gap and edges are those of the whole thin slab at its k-points, surface states and underside included, so they aren't the material's own. Where a molecule has no bound empty level, its LUMO is a state of its box. The dipole is the whole cell's, and is positive where its positive end is on top. Numbers differ from state to state. Positions are those of the reacting atom, its ligands and their bonded neighbours, or of the atoms around a vacancy, with the vacuum along +z.", "each": [{"state": "the starting surface", "formula": "Zr₃₆O₄₈F₄₈", "other_starts_relaxed_by_dft_lie_higher_by_eV": [0.19, 0.33, 0.33, 0.37, 0.37, 0.43, 0.43, 0.85], "bonded_neighbours_Å": {"Zr112": "F128 1.89, F131 1.89, F95 1.90, F124 2.22, F130 2.22, F127 2.24"}, "bonds_that_tie_it_to_the_surface_Å": {"Zr112": [2.22, 2.22, 2.24]}, "bader_charges_e": {"Zr112": 2.82}, "gap_eV": {"r²SCAN+rVV10": 4.6, "HSE06-D3(BJ)": 5.74}, "band_edges_from_the_vacuum_eV": {"r²SCAN+rVV10": {"highest_filled": -9.79, "lowest_empty": -5.18}, "HSE06-D3(BJ)": {"highest_filled": -10.65, "lowest_empty": -4.91}}, "dipole_e_Å": -0.2, "positions_Å": "F95 0.27 -3.77 18.82; Zr112 -0.48 -2.16 18.16; F124 -1.20 -0.70 16.65; F127 0.88 -2.41 16.40; F128 -1.99 -1.82 19.26; F130 -1.85 -3.40 16.92; F131 0.73 -0.84 18.77"}, {"state": "the surface with 1 tfac on its Zr atom and 1 F fewer", "formula": "Zr₃₆C₅H₄O₅₀F₅₀", "other_starts_relaxed_by_dft_lie_higher_by_eV": [0.08, 0.17, 0.2, 0.39, 0.77, 1.38, 1.38, 1.44, 1.46], "bonded_neighbours_Å": {"Zr112": "F118 1.89, F100 2.07, F129 2.08, F121 2.16, O132 2.04, O141 2.09"}, "bonds_that_tie_it_to_the_surface_Å": {"Zr112": [2.07, 2.08, 2.16]}, "ligands'_bonds_to_metal_atoms_Å": ["tfac: O132–Zr112 2.04, O141–Zr112 2.09"], "rise_from_its_starting_place_Å": -0.12, "bader_charges_e": {"Zr112": 2.82, "O132": -1.21, "O141": -1.23, "sum over the ligands": -0.54}, "gap_eV": {"r²SCAN+rVV10": 3.56, "HSE06-D3(BJ)": 4.42}, "dipole_e_Å": 0.9}, {"state": "the surface with 2 tfac on its Zr atom and 2 F fewer", "formula": "Zr₃₆C₁₀H₈O₅₂F₅₂", "other_starts_relaxed_by_dft_lie_higher_by_eV": [0.04, 0.13, 0.19, 0.19, 1.67, 1.72, 1.8, 1.81], "bonded_neighbours_Å": {"Zr112": "O131 2.08, O145 2.10, O140 2.10, O154 2.12, F128 2.11, F100 2.14, F120 2.15"}, "bonds_that_tie_it_to_the_surface_Å": {"Zr112": [2.11, 2.14, 2.15]}, "ligands'_bonds_to_metal_atoms_Å": ["tfac: O131–Zr112 2.08, O140–Zr112 2.10", "tfac: O145–Zr112 2.10, O154–Zr112 2.12"], "rise_from_its_starting_place_Å": -0.07, "bader_charges_e": {"Zr112": 2.79, "O131": -1.21, "O140": -1.23, "O145": -1.2, "O154": -1.22, "sum over the ligands": -1.15}, "gap_eV": {"r²SCAN+rVV10": 3.49, "HSE06-D3(BJ)": 4.33}, "band_edges_from_the_vacuum_eV": {"r²SCAN+rVV10": {"highest_filled": -7.11, "lowest_empty": -3.62}, "HSE06-D3(BJ)": {"highest_filled": -7.61, "lowest_empty": -3.28}}, "dipole_e_Å": 1.16, "positions_Å": "F100 -1.08 -0.61 16.53; Zr112 -0.52 -1.97 18.09; F120 0.83 -2.37 16.46; F128 -1.74 -3.21 16.89; O131 1.17 -2.74 19.05; C132 2.35 -2.25 19.09; C133 3.42 -3.32 19.28; F134 3.30 -3.92 20.47; F135 4.67 -2.82 19.19; F136 3.29 -4.25 18.33; C137 2.70 -0.93 18.99; C138 1.72 0.08 18.79; C139 2.11 1.50 18.77; O140 0.49 -0.21 18.65; H141 3.74 -0.64 19.03; H142 2.30 1.84 19.79; H143 1.33 2.11 18.32; H144 3.05 1.63 18.22; O145 -1.35 -3.38 19.41; C146 -2.59 -3.65 19.54; C147 -2.85 -5.11 19.90; F148 -2.49 -5.89 18.87; F149 -2.13 -5.48 20.96; F150 -4.14 -5.36 20.16; C151 -3.64 -2.79 19.36; C152 -3.42 -1.43 19.05; C153 -4.55 -0.47 19.01; O154 -2.25 -0.98 18.80; H155 -4.65 -3.13 19.52; H156 -5.25 -0.64 19.83; H157 -5.11 -0.64 18.08; H158 -4.19 0.56 19.00"}, {"state": "Htfac", "formula": "C₅H₅O₂F₃", "bonded_neighbours_Å": {"H1": "O11 1.02"}, "bader_charges_e": {"H1": 0.65, "O11": -1.19}}, {"state": "HF", "formula": "HF", "bonded_neighbours_Å": {"H1": "F2 0.92"}, "bader_charges_e": {"H1": 0.72, "F2": -0.72}}, {"state": "the surface without its Zr atom and 4 F", "formula": "Zr₃₅O₄₈F₄₄", "other_starts_relaxed_by_dft_lie_higher_by_eV": [0.06, 0.09, 0.1, 0.12, 0.15, 1.17, 1.21, 1.3, 1.33, 1.37], "bonded_neighbours_Å": {"F123": "Zr105 1.89", "F126": "Zr111 1.89", "F121": "Zr102 1.89", "Zr105": "F123 1.89, F99 2.23, O92 2.12, O109 2.15, O89 2.19, O86 2.23, O79 2.25", "F124": "Zr106 1.90", "Zr112": "F127 1.88, F117 2.12, F100 2.24, F114 2.41, O85 2.06, O109 2.15, O89 2.16", "Zr106": "F124 1.90, F119 2.19, O88 2.11, O108 2.13, O85 2.16, O91 2.25, O80 2.30"}, "gap_eV": {"r²SCAN+rVV10": 4.55, "HSE06-D3(BJ)": 5.69}, "dipole_e_Å": 0.01, "positions_Å": "Zr105 8.45 9.46 14.56; Zr106 14.61 13.20 14.60; Zr112 11.37 10.92 15.24; F121 5.50 10.90 16.69; F123 8.24 9.57 16.44; F124 14.81 12.93 16.47; F126 4.81 7.33 17.01"}, {"state": "ZrF₂(tfac)₂", "formula": "ZrC₁₀H₈O₄F₈", "other_starts_relaxed_by_dft_lie_higher_by_eV": [0.08], "bonded_neighbours_Å": {"Zr1": "F2 1.91, F3 1.91, O13 2.10, O27 2.10, O4 2.21, O18 2.21"}, "bader_charges_e": {"Zr1": 2.78, "F2": -0.7, "F3": -0.7, "O4": -1.23, "O13": -1.24, "O18": -1.23, "O27": -1.24}, "homo_lumo_gap_eV": {"r²SCAN+rVV10": 3.43, "HSE06-D3(BJ)": 4.26}, "positions_Å": "Zr1 10.12 8.23 10.45; F2 10.63 6.48 9.85; F3 8.97 7.85 11.93; O4 10.01 10.39 10.88; C5 10.93 11.21 11.15; C6 10.50 12.67 11.01; F7 11.47 13.54 11.32; F8 9.44 12.93 11.79; F9 10.13 12.91 9.74; C10 12.23 10.91 11.53; C11 12.67 9.60 11.70; C12 14.04 9.31 12.22; O13 11.94 8.58 11.45; H14 12.91 11.72 11.74; H15 14.60 10.21 12.44; H16 14.57 8.72 11.47; H17 13.96 8.68 13.11; O18 11.16 9.15 8.74; C19 10.71 9.89 7.82; C20 11.81 10.63 7.05; F21 12.50 11.43 7.89; F22 11.32 11.41 6.07; F23 12.67 9.77 6.51; C24 9.38 10.09 7.48; C25 8.34 9.42 8.13; C26 6.93 9.56 7.68; O27 8.53 8.65 9.13; H28 9.15 10.75 6.66; H29 6.84 10.21 6.81; H30 6.34 9.96 8.50; H31 6.53 8.58 7.45"}, {"state": "ZrF₄", "formula": "ZrF₄", "bonded_neighbours_Å": {"Zr1": "F5 1.90, F3 1.90, F2 1.90, F4 1.90"}, "bader_charges_e": {"Zr1": 2.75, "F5": -0.69}}]}, "notes_on_the_results": {"doubts": ["In the surface with 2 tfac on its Zr atom and 2 F fewer the ligands come within 2.7 Å of their periodic images, so its energy is that of a crowded layer."]}, "run_times": ["r²SCAN+rVV10 relaxation in our DFT code, with the learned potential PET-MAD choosing the steps, 50 runs (127 to 158 atoms): 41 to 286 s each on 16 vCPUs (AMD EPYC, AMD EPYC 9755, Intel Xeon).", "r²SCAN+rVV10 single point in our DFT code, with a search for lower electronic states, 50 runs (127 to 158 atoms): 79 to 504 s each on 16 vCPUs (AMD EPYC, AMD EPYC 9755, Intel Xeon, Intel Xeon 6975P-C).", "search for low forms with the learned potential PET-MAD and D3(BJ), 12 runs (127 to 158 atoms): 1,258 to 5,855 s each on 16 vCPUs (AMD EPYC, Intel Xeon).", "search for low forms with the learned potential PET-MAD and D3(BJ), 2 runs (132 atoms): 2,909 to 4,368 s each on 32 vCPUs (AMD EPYC, Intel Xeon).", "rev-vdW-DF2 single point in our DFT code, with a search for lower electronic states, 5 runs (127 to 158 atoms): 74 to 159 s each on 16 vCPUs (AMD EPYC, AMD EPYC 9755).", "RPBE single point in our DFT code, with a search for lower electronic states, 5 runs (127 to 158 atoms): 47 to 87 s each on 16 vCPUs (AMD EPYC, AMD EPYC 9755).", "HSE06-D3(BJ) single point in our DFT code, with a search for lower electronic states, 5 runs (127 to 158 atoms): 18 to 24 s each on one H100.", "ωB97M-V single point in our DFT code, with a search for lower electronic states, 5 runs (127 to 158 atoms): 46 to 72 s each on one H100.", "search for a molecule's low forms with the learned potential OrbMol-v2, 4 runs (2 to 31 atoms): 13 to 160 s each on 8 vCPUs (AMD EPYC, Intel Xeon).", "r²SCAN+rVV10 relaxation of a molecule in our DFT code, with the learned potential OrbMol-v2 choosing the steps, 5 runs (2 to 31 atoms): 12 to 202 s each on 16 vCPUs (AMD EPYC, Intel Xeon).", "r²SCAN+rVV10 single point of a molecule in our DFT code, with a search for lower electronic states, 3 runs (15 to 31 atoms): 43 to 241 s each on 16 vCPUs (AMD EPYC, Intel Xeon).", "rev-vdW-DF2 single point of a molecule in our DFT code, with a search for lower electronic states, 2 runs (15 to 31 atoms): 20 to 51 s each on 16 vCPUs (AMD EPYC).", "RPBE single point of a molecule in our DFT code, with a search for lower electronic states, 2 runs (15 to 31 atoms): 10 to 43 s each on 16 vCPUs (AMD EPYC, AMD EPYC 9755).", "HSE06-D3(BJ) single point of a molecule in our DFT code, with a search for lower electronic states, 2 runs (5 to 15 atoms): 12 to 19 s each on one H200.", "ωB97M-V single point of a molecule in our DFT code, with a search for lower electronic states, 2 runs (5 to 15 atoms): 14 to 22 s each on one H200.", "r²SCAN+rVV10 single point of a molecule in our DFT code, with a search for lower electronic states, 2 runs (2 to 5 atoms): 32 to 44 s each on 8 vCPUs (AMD EPYC).", "rev-vdW-DF2 single point of a molecule in our DFT code, with a search for lower electronic states, 2 runs (2 to 5 atoms): 18 to 20 s each on 8 vCPUs (AMD EPYC).", "RPBE single point of a molecule in our DFT code, with a search for lower electronic states, 2 runs (2 to 5 atoms): 9 to 12 s each on 8 vCPUs (AMD EPYC).", "HSE06-D3(BJ) single point of a molecule in our DFT code, with a search for lower electronic states (2 atoms): 19 s on 8 vCPUs (AMD EPYC).", "ωB97M-V single point of a molecule in our DFT code, with a search for lower electronic states (2 atoms): 66 s on 8 vCPUs (AMD EPYC).", "HSE06-D3(BJ) single point of a molecule in our DFT code, with a search for lower electronic states (31 atoms): 17 s on one H100.", "ωB97M-V single point of a molecule in our DFT code, with a search for lower electronic states (31 atoms): 36 s on one H100."]}